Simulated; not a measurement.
{"formula": "BaLa2MnN4", "space_group": "Cmcm", "property": "magnetic moments under pressure", "method": {"name": "r²SCAN, from cells of slightly less and more volume with the shape and atoms relaxed, at 0 K", "program": "dft", "known_error": "In our tests of r²SCAN on three strongly magnetic metals, the net moment's fall with pressure was within 12% of the measured one in two of them, but three times too small in YFe₂, and in 29 crystals whose d ln m/d ln V was 1 or more, another meta-GGA found no magnetic order in half, and typically differed by a factor of two in the rest."}, "notes": ["The remaining notes are on the crystal's structure and ground state.", "r²SCAN can give a metal moments that are too large, or that the real one lacks, and can choose the wrong order."], "caution": "The crystal's structure or ground state is in some doubt; see the notes after the results.", "values": {"log_moment_slope_with_log_volume": 0.45, "hydrostatic_bulk_modulus_GPa": 100}, "structure": {"cell": {"a": 3.649, "b": 12.62, "c": 12.32}, "sites": [["Ba", "4c", 0, 0.1001, 0.25], ["La", "8f", 0, 0.3693, 0.0422], ["Mn", "4c", 0, 0.819, 0.25], ["N", "4a", 0, 0, 0], ["N", "4c", 0, 0.3815, 0.25], ["N", "8f", 0, 0.2601, 0.6291]], "relaxed_in": "r²SCAN", "starting_structure": "a calculated one from the Alexandria database"}, "ground_state": {"method": "r²SCAN", "program": "dft", "energy_above_hull_meV_per_atom": 52, "magnetic_order": "antiferromagnetic"}, "notes_on_the_results": {"notes": ["With 2% less and more volume (steps of 0.02 in ln V), and the shape and atoms relaxed, in the same magnetic order, the pressure changes by +2.10 and −1.91 GPa, which is a bulk modulus of 100 GPa. Each 1% of volume changes a by 0.33%, b by 0.42% and c by 0.25%.", "The integral of the spin density's size, which is 0.41 μB per atom, changes by −0.91% when squeezed and by +0.89% when stretched, so d ln m/d ln V is 0.45.", "The remaining notes are on the crystal's structure and ground state.", "Without a U, r²SCAN may turn an insulating nitride with moments into a metal: in our tests HSE06 opened a gap of over 0.3 eV in 12 of 40 such metals."]}, "run_times": {"this_property": ["r²SCAN relaxation in a fixed cell, 6 runs (16 atoms, 324 k-points, spin-polarised): from 46 s (3 steps) to 2.3 min (5 steps) on 16 vCPUs, summing to 8.8 min."]}}